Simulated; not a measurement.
{"formula": "C18H10F2N2O", "space_group": "P-1", "property": "spin–orbit splittings at the band edges", "method": {"name": "r²SCAN with spin–orbit coupling", "program": "dft", "known_error": "In our tests on 11 semiconductors with no atom heavier than tellurium, r²SCAN's split-off energies were typically 5% under the measured ones (in Carrier and Wei, arXiv:cond-mat/0403409), while its gaps are usually too narrow, and its spin splittings have had only one test against measurement (Sakano et al., arXiv:1205.3005)."}, "notes": ["The bands, and so the gap, were made self-consistent with spin–orbit coupling, with no atom moved.", "The crystal has an inversion, which with time reversal keeps every level twofold, so no band's spins are split.", "Coordinates of k are in the reciprocal axes of the conventional cell.", "The remaining notes are on the crystal's structure and ground state.", "In a crystal of molecules, the gap in r²SCAN+rVV10 was typically 35 to 45% narrower than by G₀W₀ in our tests."], "values": {"r²SCAN_gap_without_the_coupling_eV": 3.1, "r²SCAN_gap_with_the_coupling_eV": 3.1, "valence_top_at": "near k = (−0.17, 0.5, 0.04)", "conduction_bottom_at": "zone-boundary point k = (0.5, 0, 0)", "valence_spin_splitting_meV": 0, "valence_spin_splitting_coefficient_α_eV_Å": 0, "conduction_spin_splitting_meV": 0, "conduction_spin_splitting_coefficient_α_eV_Å": 0}, "structure": {"cell": {"a": 7.546, "b": 9.427, "c": 10.085, "alpha": 105.23, "beta": 103.58, "gamma": 96.65}, "sites": [["C", "2i", 0.0109, 0.2885, 0.3136], ["C", "2i", 0.0215, 0.7485, 0.1421], ["C", "2i", 0.0494, 0.754, 0.2845], ["C", "2i", 0.0614, 0.8817, 0.1105], ["C", "2i", 0.1194, 0.8912, 0.3892], ["C", "2i", 0.1564, 0.0188, 0.3475], ["C", "2i", 0.179, 0.2985, 0.4248], ["C", "2i", 0.2107, 0.6797, 0.8433], ["C", "2i", 0.2362, 0.1686, 0.4519], ["C", "2i", 0.2736, 0.4383, 0.517], ["C", "2i", 0.2818, 0.792, 0.7926], ["C", "2i", 0.3279, 0.6361, 0.948], ["C", "2i", 0.3807, 0.19, 0.5742], ["C", "2i", 0.4231, 0.4565, 0.6337], ["C", "2i", 0.4189, 0.1844, 0.0616], ["C", "2i", 0.4654, 0.8618, 0.8352], ["C", "2i", 0.477, 0.3298, 0.6625], ["C", "2i", 0.4864, 0.2935, 0.0053], ["H", "2i", 0.0203, 0.6524, 0.3132], ["H", "2i", 0.0295, 0.3557, 0.944], ["H", "2i", 0.0398, 0.8815, 0], ["H", "2i", 0.1445, 0.8991, 0.501], ["H", "2i", 0.2767, 0.5505, 0.9906], ["H", "2i", 0.2731, 0.1338, 0.0244], ["H", "2i", 0.3909, 0.3235, 0.9232], ["H", "2i", 0.406, 0.6628, 0.2485], ["H", "2i", 0.4938, 0.568, 0.7006], ["H", "2i", 0.4831, 0.0533, 0.2078], ["O", "2i", 0.1392, 0.8132, 0.6928], ["N", "2i", 0.023, 0.6303, 0.7719], ["N", "2i", 0.1256, 0.0142, 0.2096], ["F", "2i", 0.216, 0.562, 0.4949], ["F", "2i", 0.4359, 0.0703, 0.6085]], "relaxed_in": "r²SCAN+rVV10", "starting_structure": "a measured one from the Crystallography Open Database"}, "ground_state": {"method": "r²SCAN+rVV10", "program": "dft", "energy_above_hull_meV_per_atom": 324, "magnetic_order": "none"}, "notes_on_the_results": {"notes": ["Without the coupling, neither edge is a threefold level that lies clear of the other bands, so no split-off energy is given.", "The remaining notes are on the crystal's structure and ground state.", "Its volume ends 7% smaller than in the measured structure from which it began. The calculation leaves out thermal and zero-point expansion."]}, "run_times": {"this_property": ["r²SCAN single point, 2 runs (66 atoms): 17 s (18 k-points) and 29 s (60 k-points) on 16 vCPUs (Intel Xeon).", "r²SCAN single point with band energies, 3 runs (66 atoms, 18 k-points): from 25 s (bands at 30 k-points) to 43 s (bands at 78 k-points) on 16 vCPUs (Intel Xeon), summing to 98 s.", "r²SCAN+SOC single point with band energies (66 atoms, 18 k-points, with a search for the band edges over many further k-points): 72 s on 16 vCPUs (Intel Xeon).", "Together these used 58 vCPU-minutes."]}}